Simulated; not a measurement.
{"molecule": "Pt(OH)2", "what": "How dihydroxoplatinum ionises, takes up an electron and breaks into ions, in the gas", "formula": "H2O2Pt", "ligands": {"OH": "hydroxo"}, "about": "Each species is calculated as one molecule in vacuum, in its lowest form found. Molecules are chosen to fill series, and some have never been made.", "series": ["The ions of M(OH)2, in the gas", "The ions of Pt(OH)X, in the gas", "The ions of PtX2, in the gas", "The ions of PtCp₂₋ₙ(OH)ₙ, in the gas", "The ions of Pt(OH)₂₋ₙ(acac)ₙ, in the gas", "Ions by the loss of OH from M(OH)2, in the gas", "Ions by the loss of OH from Pt(OH)X, in the gas", "Ions by the loss of X from Pt(OH)X, in the gas", "Ions by the loss of X from PtX2, in the gas"], "method": {"program": "PySCF 2.15.1, with density fitting. Our own code converges most of its orbitals, by direct minimisation, moves the atoms, and does some of its sums in a faster order.", "structures": "Relaxed in ωB97X-D3(BJ) and def2-TZVP (def2-SVP on C and H past 12 atoms), with core potentials beyond Kr, and with diffuse s and p functions for an anion. Differences of its forces gave the harmonic vibrations. Hirshfeld's charges and spins rest on spherical, spin-restricted Hartree–Fock atoms in their ground configurations, with fractional fillings.", "search": "A neutral's shapes, conformers and spins were searched with the learned potential OrbMol-v2, and then with DFT. Each ion was relaxed in its likely spins, first in def2-SVP, from the neutral's structure, from forms that the potential proposed and, with up to 8 atoms, from stretched and bent ones. It's the lowest form that any start reached, even if its bonds changed. Other isomers weren't searched for, and may lie lower.", "energies": "Differences of single points on those structures, with all electrons and scalar relativity (X2C), in x2c-TZVPPall with diffuse s, p and d functions (on H, x2c-TZVPall with a diffuse s). Each electronic state is the lowest found in ωB97X-D3(BJ), and the other methods start from it. Open shells are unrestricted, and so is a singlet where that was found to lower it. The main method is ωB97M-V, whose VV10 term is added after convergence, and B2GP-PLYP is a double hybrid. Each species has the spin that is lowest in ωB97M-V, unless all three other functionals put another lower. PBE0, and r²SCAN more so, tend to spread a hole or an extra electron too widely, which makes such ions too stable. An anion counts only if it holds its electron, in ωB97M-V and at its own structure, since the energy of one that doesn't depends on the basis.", "CCSD(T)": "On BHandHLYP's determinant of the same state, in x2c-QZVPPall with diffuse s to f functions (on H, x2c-TZVPPall with diffuse s and p). The empty orbitals are cut to the natural ones with fillings over about 10⁻⁴, and MP2 adds the rest. The valence is correlated, with the outer core of groups 1 to 12 and the filled d shell of groups 13 and 14. It isn't extrapolated to a complete basis.", "shared_terms": "Every method's value includes the same spin–orbit shift, from two-component X2C with Boettger's screening, in a split-valence basis, with 30% exact and 70% non-collinear Slater exchange, whose spin part is scaled where a transition metal's spin would otherwise change. In tests that scaling itself lowered a state by up to 0.14 eV (2% of an ionisation energy), and which states had it isn't recorded. The shift can also miss much of a degenerate level's lowering, which matters most in small radicals of heavy metals. Adiabatic values and thresholds are for 0 K, with the same unscaled zero-point energies. Vertical ones have none. An affinity is positive where the anion lies below the neutral.", "neutrals_whose_search_was_refined_in_PBE0-D3(BJ)_in_dft": ["OH"]}, "checks_against_measurements": ["On 24 measured vertical ionisation energies of transition metals' compounds (d⁰ and d¹⁰ halides and oxides, metallocenes and two carbonyls), ωB97M-V is off by a mean of 0.22 eV (2.3%), which passes the limit of 5% that was set beforehand, as do its trends. It had no case like this one, so this counts as unchecked.", "On 23 measured adiabatic ionisation energies of transition metals' compounds (small oxides, carbonyls, Cp compounds and three monofluorides), ωB97M-V is off by a mean of 0.22 eV (2.9%), which passes the limit of 5% that was set beforehand, as do its trends. It had no case like this one, so this counts as unchecked.", "On 36 measured adiabatic electron affinities of transition metals' compounds (mostly oxides and carbonyls, with only two halides), ωB97M-V is off by a mean of 0.20 eV (9.8%), which passes the limit of 12% that was set beforehand, as do its trends. It had no case like this one, so this counts as unchecked.", "On 14 measured vertical detachment energies (two thirds of them of metal halides' closed-shell anions), ωB97M-V is off by a mean of 0.13 eV (2.7%), but that is too few to judge. It gave no value for 1 more. Its mean signed error is -2.0%, and its largest is 0.22 eV. Its differences between related molecules are 17% off, and 5 of the 5 that are clearly not zero have the right sign. The other methods' mean errors are PBE0-D3(BJ) 11.1% on 14, r²SCAN-D4 15.0% on 14, B2GP-PLYP-D3(BJ) 5.4% on 14, CCSD(T) 1.2% on 14.", "On 16 measured thresholds of dissociative ionisation (of halomethanes, three hydrides and three carbonyls), ωB97M-V is off by a mean of 0.25 eV (2.1%), which passes the limit of 3% that was set beforehand, as do its trends. It had no case like this one, so this counts as unchecked.", "Vertical affinities and the other thresholds have no check of their own."], "check_of_the_search": "120 of these molecules, of up to 25 atoms, were drawn at random and calculated again from other starts, with twice the search. Of 63 main-group ones, 59 kept their ionisation energies and adiabatic affinity within 0.05 eV (about 0.5% of an ionisation energy), and in 1 a value changed by over 0.2 eV or only one search found the ion. Of 57 with a transition metal, 54 kept their ionisation energies and adiabatic affinity within 0.05 eV (about 0.5% of an ionisation energy), and in none a value changed by over 0.2 eV or only one search found the ion.", "check_in_a_second_code": "Psi4 1.11 repeated ωB97M-V's single points for 56 small molecules drawn at random, from its own first guess and with no search for the electronic state. Of 99 adiabatic ionisation energies and affinities, 88 agree within 0.02 eV (about 0.2% of an ionisation energy, or 1% of an affinity), and 9 differ by over 0.1 eV. In 8 of those Psi4's total energies are the higher, as they would be if it stopped in a higher state. The median difference is 0.3 meV. ", "doubts": ["Some of these results are doubtful; see the notes after them."], "ionisation": {"vertical_ionisation_energy": {"eV": {"ωB97M-V": 9.74, "PBE0-D3(BJ)": 9.63, "r²SCAN-D4": 9.49, "B2GP-PLYP-D3(BJ)": 10.07, "CCSD(T)": 9.72}, "agreement": "They agree on its sign, and span 0.58 eV (6% of ωB97M-V's).", "of_which_eV": {"spin–orbit": -0.17}}, "adiabatic_ionisation_energy": {"eV": {"ωB97M-V": 9.65, "PBE0-D3(BJ)": 9.54, "r²SCAN-D4": 9.42, "B2GP-PLYP-D3(BJ)": 9.49, "CCSD(T)": 9.53}, "agreement": "They agree on its sign, and span 0.23 eV (2% of ωB97M-V's).", "of_which_eV": {"zero-point": 0.05, "spin–orbit": -0.06}}, "the_ion's_relaxation_from_the_neutral's_structure_in_ωB97M-V_eV": -0.26, "the_orbital_that_is_emptied_in_ωB97M-V": {"percent_on": {"O 2p": 56, "Pt 5d": 43}, "rms_radius_Å": 1.5, "without_that_electron_it_is_a": "doublet"}}, "attachment": {"vertical_electron_affinity": {"eV": {"ωB97M-V": 2.17, "PBE0-D3(BJ)": 2.14, "r²SCAN-D4": 2.05, "B2GP-PLYP-D3(BJ)": 2.33, "CCSD(T)": 2.35}, "agreement": "They agree on its sign, and span 0.30 eV (14% of ωB97M-V's).", "of_which_eV": {"spin–orbit": -0.16}}, "adiabatic_electron_affinity": {"eV": {"ωB97M-V": 2.44, "PBE0-D3(BJ)": 2.38, "r²SCAN-D4": 2.32, "B2GP-PLYP-D3(BJ)": 2.57, "CCSD(T)": 2.62}, "agreement": "They agree on its sign, and span 0.30 eV (12% of ωB97M-V's).", "of_which_eV": {"zero-point": -0.01, "spin–orbit": -0.16}}, "anion's_vertical_detachment_energy": {"eV": {"ωB97M-V": 2.63, "PBE0-D3(BJ)": 2.62, "r²SCAN-D4": 2.52, "B2GP-PLYP-D3(BJ)": 2.84, "CCSD(T)": 2.9}, "agreement": "They agree on its sign, and span 0.38 eV (14% of ωB97M-V's).", "of_which_eV": {"spin–orbit": -0.29}}, "the_ion's_relaxation_from_the_neutral's_structure_in_ωB97M-V_eV": -0.28, "the_extra_electron's_orbital_in_the_relaxed_anion_in_ωB97M-V": {"percent_on": {"Pt 6s": 50, "Pt 5d": 44, "O 2p": 5}, "rms_radius_Å": 1.5, "without_that_electron_it_is_a": "triplet"}}, "breaking": {"a_threshold_is": "The least energy that an electron has to bring, for two parts at rest in their lowest forms. An ion can appear later than that, since no barrier or rate of breaking is calculated, and attachment happens only at the molecule's resonances, which aren't calculated either. A negative threshold means that the step gives out energy. To break a bond into neutrals or an ion pair, an electron usually has to excite the molecule first, which can take several eV more than the energy given. Only the breaks that are listed were calculated, and another, such as one within a ligand or the loss of H2 or HX, may need less.", "breaks": [{"parts": [{"species": "Pt(OH)", "name": "hydroxoplatinum", "spins": {"Pt(OH)": "doublet", "Pt(OH)⁺": "triplet", "Pt(OH)⁻": "singlet"}, "in_ωB97M-V_eV": {"adiabatic ionisation energy": 9.07, "adiabatic electron affinity": 1.7}}, {"species": "OH", "name": "hydroxyl radical", "spins": {"OH": "doublet", "OH⁺": "triplet", "OH⁻": "singlet"}, "in_ωB97M-V_eV": {"adiabatic ionisation energy": 12.98, "adiabatic electron affinity": 1.7}}], "thresholds": [{"bond dissociation energy at 0 K": "Pt(OH)2 → Pt(OH) + OH", "eV": {"ωB97M-V": 3.49, "PBE0-D3(BJ)": 3.51, "r²SCAN-D4": 3.69, "B2GP-PLYP-D3(BJ)": 3.45, "CCSD(T)": 3.45}, "agreement": "They agree on its sign, and span 0.24 eV (7% of ωB97M-V's).", "of_which_eV": {"zero-point": -0.13, "spin–orbit": 0.02}}, {"dissociative ionisation": "e⁻ + Pt(OH)2 → Pt(OH)⁺ + OH + 2 e⁻", "eV": {"ωB97M-V": 12.56, "PBE0-D3(BJ)": 12.65, "r²SCAN-D4": 13.0, "B2GP-PLYP-D3(BJ)": 12.72, "CCSD(T)": 12.78}, "agreement": "They agree on its sign, and span 0.44 eV (4% of ωB97M-V's).", "of_which_eV": {"zero-point": -0.13, "spin–orbit": 0.05}, "dissociation_energy_of_Pt(OH)2⁺_into_these_in_ωB97M-V_eV": 2.92}, {"dissociative ionisation": "e⁻ + Pt(OH)2 → Pt(OH) + OH⁺ + 2 e⁻", "eV": {"ωB97M-V": 16.47, "PBE0-D3(BJ)": 16.46, "r²SCAN-D4": 16.68, "B2GP-PLYP-D3(BJ)": 16.38, "CCSD(T)": 16.37}, "agreement": "They agree on its sign, and span 0.31 eV (2% of ωB97M-V's).", "of_which_eV": {"zero-point": -0.17, "spin–orbit": 0.02}, "dissociation_energy_of_Pt(OH)2⁺_into_these_in_ωB97M-V_eV": 6.82}, {"dissociative attachment": "e⁻ + Pt(OH)2 → Pt(OH)⁻ + OH", "eV": {"ωB97M-V": 1.79, "PBE0-D3(BJ)": 1.77, "r²SCAN-D4": 1.93, "B2GP-PLYP-D3(BJ)": 1.54, "CCSD(T)": 1.5}, "agreement": "They agree on its sign, and span 0.43 eV (24% of ωB97M-V's).", "of_which_eV": {"zero-point": -0.13, "spin–orbit": 0.15}, "dissociation_energy_of_Pt(OH)2⁻_into_these_in_ωB97M-V_eV": 4.23}, {"dissociative attachment": "e⁻ + Pt(OH)2 → Pt(OH) + OH⁻", "eV": {"ωB97M-V": 1.78, "PBE0-D3(BJ)": 1.93, "r²SCAN-D4": 2.07, "B2GP-PLYP-D3(BJ)": 1.71, "CCSD(T)": 1.67}, "agreement": "They agree on its sign, and span 0.40 eV (22% of ωB97M-V's).", "of_which_eV": {"zero-point": -0.13, "spin–orbit": 0.02}, "dissociation_energy_of_Pt(OH)2⁻_into_these_in_ωB97M-V_eV": 4.23}, {"ion pair": "e⁻ + Pt(OH)2 → Pt(OH)⁺ + OH⁻ + e⁻", "eV": {"ωB97M-V": 10.86, "PBE0-D3(BJ)": 11.08, "r²SCAN-D4": 11.38, "B2GP-PLYP-D3(BJ)": 10.98, "CCSD(T)": 11.0}, "agreement": "They agree on its sign, and span 0.52 eV (5% of ωB97M-V's).", "of_which_eV": {"zero-point": -0.13, "spin–orbit": 0.05}}]}], "notes": ["In ωB97M-V the lowest dissociative ionisation here is e⁻ + Pt(OH)2 → Pt(OH)⁺ + OH + 2 e⁻, at 12.56 eV. It's the lowest in the other methods too.", "In ωB97M-V the lowest dissociative attachment here is e⁻ + Pt(OH)2 → Pt(OH) + OH⁻, at 1.78 eV. Another is lower in PBE0-D3(BJ), r²SCAN-D4, B2GP-PLYP-D3(BJ) and CCSD(T)."]}, "structures": [{"species": "Pt(OH)2", "spin": "triplet", "⟨S²⟩_in_ωB97M-V": 2.01, "spins_relaxed": ["singlet", "triplet"], "electronic_energies_of_other_low_spins_over_this_one_eV": {"singlet": {"ωB97M-V": 0.1, "PBE0-D3(BJ)": 0.07, "r²SCAN-D4": 0.01, "B2GP-PLYP-D3(BJ)": 0.08, "note": "This is a mixture of spins (⟨S²⟩ is 0.69 in ωB97M-V), so the pure singlet's gap may differ much."}}, "starts_relaxed": {"by the learned potential": 66, "by DFT": 11}, "in_ωB97X-D3(BJ)": {"parts": [{"part": "Pt", "count": 1, "Hirshfeld_charge_e": 0.37, "Hirshfeld_spin": 1.42}, {"part": "OH", "count": 2, "distances_Å": {"Pt–O": 1.867}, "Hirshfeld_charge_e": -0.19, "Hirshfeld_spin": 0.29}], "angles_degrees": {"O–Pt–O": [180]}, "zero_point_energy_eV": 0.69, "harmonic_wavenumbers_cm⁻¹": "90 192 311 605 664 734 739 3898 3903", "atoms_Å": "Pt 0.000 0.000 0.000; O 1.585 -0.124 0.979; H 2.461 -0.043 0.594; O -1.585 0.122 -0.979; H -2.461 0.044 -0.594"}}, {"species": "Pt(OH)2⁺", "spin": "doublet", "⟨S²⟩_in_ωB97M-V": 0.76, "spins_relaxed": ["doublet", "quartet"], "electronic_energies_of_other_low_spins_over_this_one_eV": {"quartet": {"ωB97M-V": 0.04, "PBE0-D3(BJ)": 0.03, "r²SCAN-D4": 0.22, "B2GP-PLYP-D3(BJ)": 0.28}}, "starts_relaxed": {"by the learned potential": 44, "by DFT": 8}, "in_ωB97X-D3(BJ)": {"parts": [{"part": "Pt", "count": 1, "Hirshfeld_charge_e": 0.84, "Hirshfeld_spin": 0.74}, {"part": "OH", "count": 2, "distances_Å": {"Pt–O": 1.792}, "Hirshfeld_charge_e": 0.08, "Hirshfeld_spin": 0.13}], "angles_degrees": {"O–Pt–O": [144]}, "zero_point_energy_eV": 0.741, "harmonic_wavenumbers_cm⁻¹": "114 437 564 787 812 843 961 3710 3723", "atoms_Å": "Pt 0.000 0.000 0.000; O 1.420 0.533 0.955; H 2.140 1.090 0.606; O -1.436 0.574 -0.905; H -2.171 1.076 -0.507"}}, {"species": "Pt(OH)2⁻", "spin": "doublet", "⟨S²⟩_in_ωB97M-V": 0.75, "starts_relaxed": {"by the learned potential": 24, "by DFT": 5}, "in_ωB97X-D3(BJ)": {"parts": [{"part": "Pt", "count": 1, "Hirshfeld_charge_e": -0.21, "Hirshfeld_spin": 0.75}, {"part": "OH", "count": 2, "distances_Å": {"Pt–O": 1.95}, "Hirshfeld_charge_e": -0.4, "Hirshfeld_spin": 0.12}], "angles_degrees": {"O–Pt–O": [177]}, "zero_point_energy_eV": 0.705, "harmonic_wavenumbers_cm⁻¹": "144 219 476 578 590 820 880 3829 3830", "atoms_Å": "Pt 0.000 0.000 0.000; O 0.074 1.225 -1.516; H -0.297 2.061 -1.217; O -0.029 -1.298 1.455; H -0.419 -0.856 2.216"}}], "notes_on_the_results": {"doubts": ["The singlet of Pt(OH)2 lies too close to its triplet to be sure of its spin.", "The quartet of Pt(OH)2⁺ lies too close to its doublet to be sure of its spin.", "In ωB97M-V, Pt(OH)2⁺ at the neutral's structure is a mixture of spins (⟨S²⟩ is 1.04, against 0.75 for a pure doublet), and no energy is corrected for that.", "In r²SCAN-D4, Pt(OH)2 at the anion's structure slid away from the electronic state that it started in."]}, "run_times": ["search over shapes, conformers and spins, with the learned potential OrbMol-v2, 2 runs (3 to 5 atoms): 11 to 32 s each on 4 vCPUs (AMD EPYC).", "ωB97X-D3(BJ) relaxations of a neutral species, with its vibrations, and its single points in four functionals and with spin–orbit coupling, and its ions at that structure, its Hartree–Fock orbitals and its dipole in small fields, in PySCF, 3 runs (2 to 5 atoms): 21 to 1,078 s each on 4 vCPUs (AMD EPYC).", "CCSD(T) in a quadruple-zeta basis, in PySCF, 9 runs (3 to 5 atoms): 74 to 563 s each on 8 vCPUs (AMD EPYC, Intel Xeon).", "search over the ions' shapes, conformers and spins, with the learned potential OrbMol-v2, 2 runs (3 to 5 atoms): 15 to 37 s each on 4 vCPUs (AMD EPYC).", "ωB97X-D3(BJ) relaxations of a cation, with its vibrations, and its single points in four functionals and with spin–orbit coupling, in PySCF, 3 runs (2 to 5 atoms): 16 to 575 s each on 4 vCPUs (AMD EPYC).", "ωB97X-D3(BJ) relaxations of an anion, with its vibrations, and its single points in four functionals and with spin–orbit coupling, in PySCF, 3 runs (2 to 5 atoms): 16 to 512 s each on 4 vCPUs (AMD EPYC).", "CCSD(T) in a quadruple-zeta basis, in PySCF, 3 runs (2 atoms): 8 s each on 4 vCPUs (AMD EPYC)."]}